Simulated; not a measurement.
{"formula": "YZrAu4", "space_group": "P4/mmm", "property": "plasma frequency and Fermi velocity", "method": {"name": "r²SCAN", "program": "The DFT code and BoltzTraP2 26.3.1", "known_error": "In our tests on 28 metals, its plasma frequencies missed the measured ones by 13% in the median and were mostly too high, most of all in the magnets Fe and FeSn, at 1.7 and 2.6 times the measured."}, "notes": ["BoltzTraP2 interpolated the bands from 1050 irreducible k-points. The sums over the Fermi surface are at 300 K, without spin–orbit coupling. The plasma frequency is Drude's, unscreened. All electrons are taken to have one mean free path λ, which isn't calculated. Correlations that make electrons heavier are left out."], "values": {"plasma_frequency_eV": 3.7, "rms_fermi_velocity_1e5_m_per_s": 5.8, "resistivity_times_mean_free_path_1e-16_ohm_m2": 21.4, "lowest_plasma_frequency_eV": 2.46, "highest_plasma_frequency_eV": 4.19, "resistivity_times_mean_free_path_along_best_axis_1e-16_ohm_m2": 16.5, "resistivity_times_mean_free_path_along_worst_axis_1e-16_ohm_m2": 52.8}, "structure": {"cell": {"a": 3.642, "c": 8.92}, "sites": [["Y", "1a", 0, 0, 0], ["Zr", "1d", 0.5, 0.5, 0.5], ["Au", "2g", 0, 0, 0.3395], ["Au", "2h", 0.5, 0.5, 0.1741]], "relaxed_in": "r²SCAN", "starting_structure": "a calculated one from the Open Quantum Materials Database"}, "ground_state": {"method": "r²SCAN", "program": "dft", "energy_above_hull_meV_per_atom": 4, "magnetic_order": "none"}, "notes_on_the_results": {"notes": ["The plasma frequency is 4.19 eV in the ab plane and 2.46 along c, with a root mean square of 3.70. On their own k-mesh, these sums have 0.31 states per eV and atom at the Fermi level.", "The resistivity times λ is 16.5 × 10⁻¹⁶ Ω m² in the ab plane and 52.8 along c, with a harmonic mean of 21.4."]}, "run_times": {"this_property": ["r²SCAN single point with band energies, 2 runs (6 atoms, 384 k-points): 10 s (bands at 72 k-points) and 12 s (bands at 165 k-points) on 4 vCPUs (AMD EPYC).", "r²SCAN single point with band energies, 5 runs (6 atoms, 384 k-points): from 6 s (bands at 320 k-points) to 12 s (bands at 1,050 k-points) on 16 vCPUs (AMD EPYC), summing to 41 s.", "BoltzTraP2, band interpolation and Boltzmann transport, 4 runs (6 atoms, 4 bands): from 5 s (72 irreducible k-points) to 11 s (1,050 irreducible k-points) on 4 vCPUs (Intel Xeon), summing to 27 s.", "Together these used 14 vCPU-minutes."]}}